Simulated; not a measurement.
{"formula": "Sr(BF4)3", "space_group": "P6_3/m", "property": "phonon spectrum", "method": {"name": "harmonic phonons by finite displacements in r²SCAN", "program": "The DFT code for the forces and phonopy 4.13 for the interpolation, with our own scripts for the force constants and sums", "known_error": "In our tests on crystals that r²SCAN makes magnetic metals, the highest optical frequency at Γ, without any longitudinal shift, was typically 4% from the measured one and at worst 19% (12 crystals), but it gave a stable ferromagnet (hcp Co) a large imaginary mode in two programs."}, "notes": ["The force constants are from frozen waves at 4 distinct wavevectors, on a superlattice that is at least 12 Å across. The softest waves were calculated again with more k-points.", "The electrons are smeared by 0.15 eV, which weakens any anomaly that comes from the Fermi surface.", "The sums over the modes are given whether or not the crystal survives to each temperature, and leave out anharmonicity, thermal expansion, the electrons' part and the spins' part.", "The k-points can move a metal's low modes far: in our tests a denser mesh raised one by half in one metal, and made a large imaginary one real in another.", "The spectrum is that of this magnetic state, and weak moments that the real metal lacks could hide an instability.", "An instability that the Fermi surface causes between the calculated wavevectors could be missed, as could a weak one to a uniform strain.", "The Debye temperature is that of a Debye spectrum with the same mean frequency, and can lie far from the usual one, which rests on the sound waves.", "The dispersion's lines are in the reciprocal axes of the conventional cell, and run from Γ up to the wave that doubles the primitive cell. A point with * is interpolated, which is least sure for the lowest branches, and can make a real mode imaginary. Only the lowest and the highest modes are listed, and … stands for the rest.", "The remaining notes are on the crystal's structure and ground state.", "r²SCAN can give a metal moments that are too large, or that the real one lacks, and can choose the wrong order."], "caution": "Some of these results are doubtful; see the notes after them.", "values": {"has_imaginary_modes": null, "highest_frequency_cm-1": 1024, "optical_frequencies_at_gamma_cm-1": [36, 36, 43, 43, 49, 49, 51, 51, 60, 60, 61, 62, 67, 67, 76, 84, 84, 95, 95, 98, 102, 102, 105, 105, 105, 105, 111, 112, 116, 118, 118, 135, 147, 152, 157, 160, 160, 166, 166, 264, 264, 268, 268, 279, 291, 321, 321, 323, 323, 327, 328, 452, 454, 454, 461, 466, 466, 486, 486, 487, 487, 491, 491, 494, 494, 497, 498, 498, 503, 764, 764, 765, 765, 766, 782, 865, 880, 891, 891, 899, 899, 912, 912, 914, 914, 922, 928, 991, 991, 1002, 1011, 1020, 1020], "frequencies_at_zone_boundary_cm-1": {"M": [14, 27, 29, 34, 35, 36, 40, 52, 54, 55, 55, 56, 57, 65, 66, 67, 67, 69, 77, 84, 95, 96, 98, 100, 102, 102, 104, 105, 107, 108, 115, 116, 117, 123, 133, 138, 154, 156, 160, 163, 168, 170, 264, 265, 267, 270, 284, 286, 321, 322, 323, 323, 327, 327, 452, 453, 457, 458, 464, 468, 486, 486, 487, 487, 490, 492, 494, 495, 496, 498, 500, 501, 763, 763, 764, 766, 773, 777, 869, 873, 889, 891, 899, 903, 911, 912, 915, 916, 925, 927, 989, 989, 995, 1018, 1022, 1024], "L": [34, 34, 40, 40, 47, 47, 49, 49, 50, 50, 66, 66, 71, 71, 75, 75, 77, 77, 80, 80, 82, 82, 94, 94, 98, 98, 101, 101, 109, 109, 112, 112, 113, 113, 143, 143, 154, 154, 166, 166, 167, 167, 266, 266, 268, 268, 291, 291, 322, 322, 323, 323, 327, 327, 459, 459, 460, 460, 460, 460, 487, 487, 487, 487, 494, 494, 494, 494, 495, 495, 496, 496, 765, 765, 766, 766, 768, 768, 874, 874, 895, 895, 895, 895, 914, 914, 915, 915, 925, 925, 994, 994, 1004, 1004, 1016, 1016], "A": [41, 41, 41, 41, 43, 43, 49, 49, 49, 49, 69, 69, 70, 70, 70, 70, 78, 78, 86, 86, 86, 86, 94, 94, 94, 94, 100, 100, 108, 108, 114, 114, 114, 114, 141, 141, 155, 155, 166, 166, 166, 166, 266, 266, 266, 266, 292, 292, 322, 322, 322, 322, 327, 327, 460, 460, 460, 460, 460, 460, 487, 487, 487, 487, 494, 494, 494, 494, 495, 495, 496, 496, 764, 764, 764, 764, 769, 769, 875, 875, 895, 895, 895, 895, 914, 914, 914, 914, 925, 925, 1004, 1004, 1005, 1005, 1005, 1005]}, "dispersion_cm-1": {"(ζ, 0, 0)": {"ζ = 0": [0, 0, 0, 36, 36, 43, 43, 49, 49, 51, 51, 60, 60, 61, 62, 67, 67, 76, 84, 84, 95, 95, 98, 102, 102, "…", 928, 991, 991, 1002, 1011, 1020, 1020], "ζ = 1/4*": [10, 19, 21, 33, 33, 39, 44, 50, 51, 53, 55, 58, 58, 62, 63, "…", 991, 998, 1016, 1020, 1022], "ζ = 1/2": [14, 27, 29, 34, 35, 36, 40, 52, 54, 55, 55, 56, 57, 65, 66, "…", 989, 995, 1018, 1022, 1024]}, "(ζ, ζ, 0)": {"ζ = 0": [0, 0, 0, 36, 36, 43, 43, 49, 49, 51, 51, 60, 60, 61, 62, 67, 67, 76, 84, 84, 95, 95, 98, 102, 102, "…", 928, 991, 991, 1002, 1011, 1020, 1020], "ζ = 1/3*": [17, 31, 31, 32, 35, 35, 45, 45, 53, 55, 55, 58, 62, 65, 65, 67, 67, 68, 73, 91, 91, 95, "…", 926, 926, 990, 991, 991, 1020, 1022, 1022], "ζ = 1/2": [14, 27, 29, 34, 35, 36, 40, 52, 54, 55, 55, 56, 57, 65, 66, "…", 989, 995, 1018, 1022, 1024]}, "(0, 0, ζ)": {"ζ = 0": [0, 0, 0, 36, 36, 43, 43, 49, 49, 51, 51, 60, 60, 61, 62, 67, 67, 76, 84, 84, 95, 95, 98, 102, 102, "…", 928, 991, 991, 1002, 1011, 1020, 1020], "ζ = 1/4*": [25, 25, 33, 41, 41, 50, 50, 50, 50, 51, 52, 57, 62, 62, 72, 75, 75, 78, 84, 84, 88, 88, 97, "…", 927, 995, 995, 1002, 1009, 1015, 1015], "ζ = 1/2": [41, 41, 41, 41, 43, 43, 49, 49, 49, 49, 69, 69, 70, 70, 70, 70, 78, 78, 86, 86, 86, 86, 94, 94, 94, 94, 100, 100, 108, 108, 114, 114, 114, 114, 141, 141, 155, 155, 166, 166, 166, 166, 266, 266, 266, 266, "…", 895, 895, 895, 895, 914, 914, 914, 914, 925, 925, 1004, 1004, 1005, 1005, 1005, 1005]}}, "density_of_states": {"bin_width_cm-1": 100, "percent_of_modes": [26, 18, 6, 6, 18, 0, 0, 6, 6, 9, 3]}, "mean_frequency_cm-1": 391, "mean_frequency_by_element_cm-1": {"Sr": 119, "B": 758, "F": 322}, "debye_temperature_of_the_mean_frequency_K": 750, "widest_gap_cm-1": 260, "branch_groups": [{"branches": 34, "range_cm-1": [0, 124], "kinetic_energy_percent": {"F": 86}}, {"branches": 8, "range_cm-1": [133, 170], "kinetic_energy_percent": {"F": 56, "Sr": 40}}, {"branches": 4, "range_cm-1": [263, 272], "kinetic_energy_percent": {"F": 96}}, {"branches": 2, "range_cm-1": [279, 293], "kinetic_energy_percent": {"F": 95}}, {"branches": 6, "range_cm-1": [321, 328], "kinetic_energy_percent": {"F": 99}}, {"branches": 6, "range_cm-1": [451, 468], "kinetic_energy_percent": {"F": 85, "B": 15}}, {"branches": 12, "range_cm-1": [486, 503], "kinetic_energy_percent": {"F": 87, "B": 13}}, {"branches": 6, "range_cm-1": [763, 782], "kinetic_energy_percent": {"F": 98}}, {"branches": 2, "range_cm-1": [865, 880], "kinetic_energy_percent": {"B": 65, "F": 35}}, {"branches": 4, "range_cm-1": [887, 904], "kinetic_energy_percent": {"B": 68, "F": 32}}, {"branches": 6, "range_cm-1": [911, 928], "kinetic_energy_percent": {"B": 71, "F": 29}}, {"branches": 6, "range_cm-1": [988, 1024], "kinetic_energy_percent": {"B": 75, "F": 25}}], "zero_point_energy_meV_per_atom": 72.7, "vibrational_free_energy_meV_per_atom": {"50 K": 72, "100 K": 68, "200 K": 52, "298 K": 29, "600 K": -75, "1000 K": -267}, "vibrational_entropy_J_per_K_mol_atoms": {"50 K": 4.6, "100 K": 10.4, "200 K": 19.1, "298 K": 25.7, "600 K": 39.9, "1000 K": 51.8}, "isochoric_heat_capacity_J_per_K_mol_atoms": {"50 K": 6.5, "100 K": 10.4, "200 K": 14.9, "298 K": 18.0, "600 K": 22.3, "1000 K": 23.9}, "isochoric_specific_heat_at_298_K_J_per_g_K": 0.827, "mean_on_site_force_constant_N_per_m": {"Sr": 90, "B": 426, "F": 200}, "rms_displacement_along_one_axis_at_298_K_Å": null, "rms_displacement_along_one_axis_at_0_K_Å": null, "rms_displacement_by_axis_at_298_K_Å": null}, "structure": {"cell": {"a": 9.129, "c": 6.111}, "sites": [["Sr", "2c", "1/3", "2/3", 0.25], ["B", "6h", 0.3926, 0.099, 0.25], ["F", "6h", 0.021, 0.4657, 0.25], ["F", "6h", 0.2182, 0.023, 0.25], ["F", "12i", 0.2016, 0.7457, 0.5629]], "relaxed_in": "r²SCAN", "starting_structure": "a calculated one from the Alexandria database"}, "ground_state": {"method": "r²SCAN", "program": "dft", "energy_above_hull_meV_per_atom": 53, "magnetic_order": "ferromagnetic", "kind_of_order_is_decided_in_this_method": false}, "notes_on_the_results": {"notes": ["The mode of 14 cm⁻¹ at M is within the calculation's noise of zero, and so might be imaginary.", "The zone's boundary is listed only where a wave doubles the cell. The softest mode there has 68% of its kinetic energy on F and 23% on Sr, and moves the atoms mostly perpendicular to c. F moves furthest.", "A mode at Γ or on the zone's boundary is too soft, beside the calculation's noise, to be sure of its frequency or that it's real, so the displacements are unsettled and may be far off, and the sums at 50 to 200 K are less sure than the rest.", "It's calculated as a metal, without LO–TO splitting, so if the real crystal has a gap, the top of each band of modes may be too low.", "The forces are those of its calculated ferromagnetic order at 0 K.", "The remaining notes are on the crystal's structure and ground state.", "The magnetic order is undecided, since a rougher run with opposed spins, which are slight within the atomic spheres, ended near or below parallel spins and wasn't followed up.", "The ground state's Fermi level lies less than 0.1 eV below a gap of about 9.5 eV, with 2 holes between them for every 32 atoms. The crystal's carriers and moments are those of holes in its anions' p bands. A functional without exact exchange spreads such holes too far, and so can a hybrid on the same symmetric structure. A real crystal would probably trap them, on single anions or in bonds between two, and not be a magnetic metal."]}, "run_times": {"this_property": ["r²SCAN single point, 112 runs (spin-polarised): from 19 s (32 atoms, 96 k-points) to 9.8 min (64 atoms, 144 k-points) on 16 vCPUs (AMD EPYC), summing to 6.5 h.", "phonopy, phonon spectrum and thermal properties from given force constants (32 atoms): 3 s on 4 vCPUs (AMD EPYC).", "phonopy, phonon density of states from given force constants (32 atoms): 2 s on 4 vCPUs (AMD EPYC).", "phonopy, phonon dispersion from given force constants (32 atoms): 2 s on 4 vCPUs (AMD EPYC).", "Together these used 103 vCPU-hours."]}}